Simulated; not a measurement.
{"formula": "BiMg2CrO6", "space_group": "Cmcm", "property": "dielectric response", "method": {"name": "PBEsol+U (U = 2.8 eV on Cr) perturbation theory, at 0 K, in its magnetic order and averaged over that order's domains", "program": "dft", "known_error": "In our tests of PBEsol on magnetic insulators, nearly all with a U, the electronic permittivity was typically 17% above the measured one (17 crystals, whose mean errors ran from 5 to 40%), and the static one typically 15% off, mostly too high, and at worst by about 43% (19, many measured at room temperature)."}, "notes": ["The remaining notes are on the crystal's structure and ground state.", "r²SCAN+U can choose the wrong magnetic order, or give one to a crystal that really has none."], "caution": "Some of these results are doubtful; see the notes after them.", "values": {"static_permittivity": null, "electronic_permittivity": null, "ionic_permittivity": null, "refractive_index": null, "principal_refractive_indices": null, "birefringence": null, "reflectance_below_the_gap": null, "electronic_polarisability_Å3_per_formula_unit": null, "static_permittivity_tensor": null, "electronic_permittivity_tensor": null, "born_charges_e": null, "infrared_active_frequencies_cm-1": null, "permittivity_that_each_adds": null, "other_optical_frequencies_cm-1": null, "highest_polar_longitudinal_frequency_cm-1": null}, "structure": {"cell": {"a": 7.923, "b": 12.336, "c": 5.4}, "sites": [["Bi", "4c", 0, 0.0928, 0.25], ["Mg", "8g", 0.1936, 0.4112, 0.25], ["Cr", "4c", 0, 0.6974, 0.25], ["O", "8e", 0.1687, 0, 0], ["O", "8f", 0, 0.3843, 0.0073], ["O", "8g", 0.1695, 0.7781, 0.25]], "relaxed_in": "r²SCAN+U (U = 1 eV on Cr)", "starting_structure": "a calculated one from the Open Quantum Materials Database"}, "ground_state": {"method": "r²SCAN+U", "program": "dft", "energy_above_hull_meV_per_atom": 58, "magnetic_order": "ferromagnetic", "kind_of_order_is_decided_in_this_method": false}, "notes_on_the_results": {"notes": ["In r²SCAN+U the gap is under 0.3 eV, so the crystal was relaxed again in PBEsol+U, with a U of 2.8 eV on Cr. These results are for that crystal, and the structure that is given is the one from which it began. The new cell is the same size, and its gap on the k-mesh is 0.09 eV.", "The numbers that follow are only as calculated, and are too unsure to count as results. In PBEsol+U the gap is only 0.09 eV, under our limit of 0.1 eV, below which the response to a field may not be converged.", "Electronic permittivity ε∞, with the ions held: 4.30 along a, 4.04 along b and 5.30 along c, with a mean of 4.54. Well below the gap and above the vibrations, the mean gives a refractive index of 2.132, and the birefringence is 0.291. The least direct gap is only 0.14 eV in PBEsol+U, whose gaps are usually too narrow, and spin–orbit coupling is left out, so the electronic permittivity and the figures that follow from it may be far off.", "Born charges in e, as means over directions: Bi +3.33 (principal values +2.41, +2.81 and +4.77), Mg +2.40 (principal values +2.14, +2.33 and +2.74), Cr +3.49 (principal values +2.51, +3.89 and +4.06), O1 −2.03 (principal values −3.07, −1.70 and −1.33), O2 −2.03 (principal values −3.54, −1.47 and −1.07), O3 −1.75 (principal values −3.04, −1.10 and −1.10).", "The static permittivity is too unsure to count as a result. A vibration at Γ is imaginary, at 193i cm⁻¹, so in PBEsol+U the crystal would distort, unless zero-point motion or heat holds it. The ions' response holds only at a minimum. Moving the atoms along the vibration at 193i cm⁻¹ would lower the space group to C222_1. From the electrons and the real vibrations alone, the static permittivity would be 42.1 along a, 7.98 along b and 13.7 along c, with a mean of 21.2. That leaves out a polar vibration that came out imaginary or at zero, so a real crystal's value may be far higher for a field along that vibration's dipole.", "Optical vibrations at Γ, without the longitudinal shift, run from 193i to 935 cm⁻¹, and number 57. Other imaginary ones lie at 52i, 17i and 8i cm⁻¹. The lowest optical vibration's kinetic energy is 99% O, and the highest one's 79% O and 20% Cr. With the field that a long polar wave brings, the highest frequency in any direction is 963 cm⁻¹.", "By site, the lowest vibration's kinetic energy is 94% O3.", "The remaining notes are on the crystal's structure and ground state.", "The magnetic order is undecided, since the lowest states are too close to rank with confidence.", "The gap depends on the order: in r²SCAN+U and on the same k-points, another state, with opposed spins and no net moment, has a gap that is 0.13 eV wider.", "In our tests on oxides of tetravalent or pentavalent Cr, so narrow a gap in r²SCAN with a U was typically a quarter of HSE06's. So it may be several times too narrow, though the only one that we could set against measurement was too wide."]}, "run_times": {"this_property": ["PBEsol+U single point, 4 runs (20 atoms, spin-polarised): from 13 s (24 k-points, light settings) to 23 s (48 k-points) on 4 vCPUs (Intel Xeon), summing to 72 s.", "PBEsol+U search for the lowest filling of the orbitals, 2 runs (20 atoms, 12 k-points, spin-polarised, light settings): 17 s to 4.2 min each on 4 vCPUs (Intel Xeon).", "PBEsol+U relaxation, 2 runs (20 atoms, spin-polarised): 51 s (336 k-points, 2 steps) and 89 s (175 k-points, 7 steps) on 16 vCPUs (Intel Xeon).", "PBEsol+U single point with band energies, 2 runs (20 atoms, 336 k-points, spin-polarised): 32 s (bands at 8 k-points) and 1.7 min (bands at 138 k-points) on 16 vCPUs (Intel Xeon).", "PBEsol+U DFPT Γ-point phonons, permittivity and Born charges with their ground state (20 atoms, 175 k-points, further k-points of its own for the field's response, spin-polarised): 31 min on 16 vCPUs (Intel Xeon).", "Together these used 9.9 vCPU-hours."]}}